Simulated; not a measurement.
{"formula": "BaTl2", "space_group": "P6_3/mmc", "property": "Seebeck coefficient against doping and temperature", "of": {"carriers": "holes"}, "method": {"name": "Boltzmann equation at a constant relaxation time, on r²SCAN's bands with spin–orbit coupling", "program": "The DFT code and BoltzTraP2 26.3.1", "known_error": "In our tests on six undoped semimetals at 300 K, it had the wrong sign in four, and missed the measured coefficients by 9 to 177 μV/K. In later tests with the DFT code on ScAs and WSi₂, whose bands overlap by over 1 eV, it had the right signs, and missed their small coefficients by up to 7 μV/K. Our only test on a doped crystal whose bands overlap by over 0.1 eV in r²SCAN was Cu₃SbSe₄, which is really a semiconductor, and there it missed measured coefficients by up to 340 μV/K. Our checks add no k-points between the lines that a note describes, so a value can occasionally be off by several times what they show, above all where many bands cross near an edge, as in a supercell."}, "notes": ["Each mass is that of one parabolic band with as many holes and the same conductivity or Seebeck coefficient. Those are of the holes alone, and count the undoped crystal's own among them.", "The values without an axis are for grains of all orientations side by side.", "While one sign of carrier conducts, the coefficient depends on how the relaxation time changes with energy, and not on its length. The second set of values has scattering in proportion to the density of states, which in doped crystals missed measurements by more, nearly always falling short, and sometimes had the wrong sign. Among undoped semimetals it had the measured sign in CoSi, NbP, NbAs, TaAs and ScAs, but on r²SCAN's bands not in Fe₂VAl.", "Doping only moves the Fermi level in the static crystal's bands, which is crude at 10²¹ per cm³. Phonon drag and polarons are left out, and whether the crystal can be so doped or so heated isn't calculated."], "caution": "Some of these results are doubtful; see the notes after them.", "values": {"net_doping_per_cm3": [1e+18, 1e+19, 1e+20, 1e+21], "seebeck_coefficient_microvolt_per_K": {"300 K": [-7, -5, 9, 12], "600 K": [-27, -26, -11, 23], "900 K": [-37, -36, -26, 28]}, "seebeck_coefficient_with_scattering_by_density_of_states_microvolt_per_K": {"300 K": [23, 23, 17, -6], "600 K": [23, 23, 20, -13], "900 K": [19, 19, 17, -14]}, "seebeck_coefficient_by_axis_microvolt_per_K": {"a": {"300 K": [7, 8, 15, 4], "600 K": [-13, -11, 0, 8], "900 K": [-27, -26, -18, 11]}, "c": {"300 K": [null, -50, -18, 33], "600 K": [-70, -69, -45, 57], "900 K": [-64, -63, -47, 67]}}, "conductivity_over_relaxation_time_1e18_per_ohm_m_s": {"300 K": [33, 33, 34, 59], "600 K": [41, 41, 40, 57], "900 K": [49, 48, 48, 56]}, "conductivity_over_relaxation_time_by_axis_1e18_per_ohm_m_s": {"a": {"300 K": [39, 39, 41, 62], "600 K": [46, 46, 46, 60], "900 K": [53, 53, 52, 58]}, "c": {"300 K": [23, 23, 20, 54], "600 K": [31, 31, 28, 53], "900 K": [40, 40, 38, 53]}}, "undoped_seebeck_coefficient_microvolt_per_K": {"300 K": -7, "600 K": -27, "900 K": -37}, "undoped_seebeck_coefficient_with_scattering_by_density_of_states_microvolt_per_K": {"300 K": 23, "600 K": 24, "900 K": 19}, "undoped_seebeck_coefficient_by_axis_microvolt_per_K": {"a": {"300 K": 7, "600 K": -13, "900 K": -27}, "c": {"300 K": null, "600 K": -71, "900 K": -64}}, "undoped_conductivity_over_relaxation_time_1e18_per_ohm_m_s": {"300 K": 33, "600 K": 41, "900 K": 49}, "undoped_conductivity_over_relaxation_time_by_axis_1e18_per_ohm_m_s": {"a": {"300 K": 39, "600 K": 46, "900 K": 53}, "c": {"300 K": 23, "600 K": 31, "900 K": 40}}, "undoped_carriers_of_each_sign_per_cm3": {"300 K": 1e+20, "600 K": 1.7e+20, "900 K": 2.7e+20}, "fermi_level_below_the_valence_band_top_eV": {"300 K": [0.07, 0.08, 0.11, 0.35], "600 K": [0.09, 0.09, 0.12, 0.34], "900 K": [0.11, 0.11, 0.13, 0.33]}, "conductivity_mass_in_electron_masses": {"300 K": [0.18, 0.18, 0.21, 0.48], "600 K": [0.25, 0.25, 0.27, 0.5], "900 K": [0.32, 0.33, 0.34, 0.54]}, "seebeck_mass_in_electron_masses": {"300 K": [0.64, 0.64, 0.6, 0.45], "600 K": [0.63, 0.63, 0.62, 0.49], "900 K": [0.62, 0.62, 0.62, 0.56]}, "highest_power_factor_over_relaxation_time_1e10_W_per_m_K2_s": {"300 K": 1.3, "600 K": 3.5, "900 K": 4.5}, "doping_at_that_power_factor_per_cm3": {"300 K": 6e+20, "600 K": 8e+20, "900 K": 1e+21}, "seebeck_coefficient_at_that_power_factor_microvolt_per_K": {"300 K": 17, "600 K": 26, "900 K": 28}, "overlap_of_these_bands_eV": 0.35}, "structure": {"cell": {"a": 5.288, "c": 8.579}, "sites": [["Ba", "2b", 0, 0, 0.25], ["Tl", "4f", "1/3", "2/3", 0.0463]], "relaxed_in": "r²SCAN", "starting_structure": "a calculated one from the Materials Project"}, "ground_state": {"method": "r²SCAN", "program": "dft", "energy_above_hull_meV_per_atom": 0, "magnetic_order": "none"}, "notes_on_the_results": {"notes": ["The undoped crystal's own electrons and holes change the coefficient by 10 μV/K or more up to 10²⁰ per cm³ at 300 K, up to 10²⁰ at 600 K and up to 10²¹ at 900 K, and the second set's often at heavier doping and lower temperature too. Those values, of which some even have their sign reversed, hang on the overlap, and on giving electrons and holes the same relaxation time. r²SCAN can close a real gap. HSE06 gives these bands no gap.", "The bands have an overlap of 0.35 eV, against an overlap of 0.72 eV without spin–orbit coupling. A narrow gap or an overlap can change much with the method, and these results with it.", "Within 0.3 eV of their top, the valence bands have maxima at a point near k = (0.1, 0.06, 0) (6 valleys). Here k is in the reciprocal axes of the conventional cell. Valleys with a barrier of under 15 meV between them count as one. Where two bands cross, the interpolation can make the crossing look like a valley.", "The sums count the calculated bands' states within 1.2 eV of the band edges, with BoltzTraP2's limit on the Fermi function's argument (fd._FD_XMAX) set to 60. For the second set, our script finds the mean squared velocity at each energy in bins of 0.005 meV, on up to eight randomly shifted k-meshes.", "BoltzTraP2 interpolated the bands from 1,081 k-points that symmetry leaves distinct, and misses further points in and around the overlap by about 2 meV. The crystal's lattice planes lie up to 8.6 Å apart, so each k-point near a band edge was put on a line of 20 across the zone, at right angles to those planes. As a check, the sums were repeated with lines of half as many, and with a Fourier series that is smoother from one line to the next, and on a coarser mesh of the interpolated bands, each time with other random shifts. That changes the given tables of Seebeck coefficients and conductivities by 5% or less, with a coefficient's size taken as at least 86 μV/K and at most 500. Any that it changes by over 5%, or doesn't give, is null, as is an axis's coefficient wherever its conductivity is. So is any mass or power factor that rests on one, or itself changes by over 10%, or whose best doping isn't settled.", "If the real crystal has a gap, even HSE06 may leave it too narrow or closed, since the structure was relaxed without one, which can move the bonds that set it.", "The undoped values hang on the overlap, and the coefficient above all on the assumption that electrons and holes have the same relaxation time. At 300, 600 and 900 K the two sets disagree even in its sign, so the bands alone don't settle it.", "The highest power factor is sought among the dopings of 10¹⁷ to 10²¹ per cm³ that give the coefficient the carriers' own sign, and leave the Fermi level within 0.5 eV of the overlap. At 900 K it is still rising at one of those limits. At 300, 600 and 900 K its coefficient is under 100 μV/K in size, so the carriers' own conduction of heat would leave a poor thermoelectric.", "The remaining notes are on the crystal's structure and ground state.", "Spin–orbit coupling takes the ground state's density of states at the Fermi level from 0.12 to 0.09 per eV per atom."]}, "run_times": {"this_property": ["r²SCAN+SOC single point with band energies, 4 runs (6 atoms, 320 k-points): from 9 s (bands at 24 k-points) to 26 s (bands at 250 k-points) on 16 vCPUs (AMD EPYC), summing to 78 s.", "r²SCAN+SOC single point with band energies, 3 runs (6 atoms, 320 k-points, bands at 171 k-points): 89 s to 2.8 min each on 4 vCPUs (Intel Xeon), summing to 7.0 min.", "BoltzTraP2, band interpolation and Boltzmann transport, 4 runs (6 atoms, 8 bands): from 39 s to 90 s (both of those: 1,081 irreducible k-points) on 4 vCPUs (AMD EPYC), summing to 4.6 min.", "BoltzTraP2, band interpolation and search for valleys (6 atoms, 8 bands, 574 irreducible k-points): 20 s on 4 vCPUs (AMD EPYC).", "Together these used 69 vCPU-minutes."]}}